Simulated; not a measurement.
{"formula": "Na4GaCr3O8", "space_group": "R-3m", "property": "orbital make-up of the electronic states", "method": {"name": "r²SCAN+U (U = 1 eV on Cr), with Löwdin's projections of the states", "program": "our DFT code", "known_error": "In our tests on eleven compounds of Cr to Ni, VASP's U, which acts on other orbitals than our DFT code's, gave the d states 1 to 9 points more of the valence edge, in one made the lowest empty state another band's, and moved the d states' centre up by up to 0.4 eV and the anion's p down by up to 0.6 in the five where those were compared, while another choice of orbitals often changes a share by 10 to 60% of itself."}, "notes": ["Our DFT code projects the states on free atoms' orbitals, made orthogonal by Löwdin's method, and our own script averages over energy, so counts and shares are approximate.", "A shell's centre is the mean energy of the middle 80% of its filled states, over all its element's atoms, and its marks are the means around their 10% and 90% points. Its count includes its share of the bonds, so a formally empty shell has one too.", "What a shell has below the lowest energy that is counted, as in the 2s bands of N, O and F, is left out, so its count can be short.", "Energies are from the valence-band top, and states are counted down to −12 eV, or −17 for Ga 4s. A shell may have gaps between its marks, so its centre is a mean and needn't be a level. Weight in a distant band can pull a mark far out, and the centre too.", "The U lowers the filled states of the shell that it acts on and raises the empty ones, so these figures depend on its size.", "The shares of the highest filled and the lowest empty state are means over any states that are degenerate with them. Those within 0.3 eV can differ, since a flatter band nearby can outweigh that state.", "The rest of the states lies in shells that aren't named, such as most elements' outer s, or in no orbital, as between the atoms. Most metals' empty p shells aren't projected on, so their neighbours' counts and shares take in part of that weight.", "The remaining notes are on the crystal's structure and ground state.", "In our tests on oxides, the gap in r²SCAN with a U missed measured ones by 0.5 eV on average, and was about as often too wide as too narrow.", "r²SCAN+U can choose the wrong magnetic order, or give one to a crystal that really has none."], "caution": "The crystal's structure or ground state is in some doubt; see the notes after the results.", "values": {"filled_shells": {"Ga 4s": {"electrons_per_atom": 0.5, "centre_eV": -6.04, "lower_mark_eV": -6.9, "upper_mark_eV": -1.9}, "Ga 4p": {"electrons_per_atom": 0.7, "centre_eV": -4.46, "lower_mark_eV": -5.2, "upper_mark_eV": -2.0}, "Cr 3d": {"electrons_per_atom": 4.1, "centre_eV": -2.03, "lower_mark_eV": -5.0, "upper_mark_eV": -0.2}, "O 2p": {"electrons_per_atom": 5.1, "centre_eV": -3.12, "lower_mark_eV": -5.1, "upper_mark_eV": -1.3}}, "shares_within_0.3_eV_of_the_valence_band_top_percent": {"Cr 3d": 64, "O 2p": 32, "Ga 4p": 1, "the rest": 4}, "shares_within_0.3_eV_of_the_conduction_band_bottom_percent": {"Cr 3d": 73, "O 2p": 15, "Ga 4p": 1, "the rest": 11}, "shares_of_the_highest_filled_state_percent": {"Cr 3d": 60, "O 2p": 37, "the rest": 3}, "shares_of_the_lowest_empty_state_percent": {"Cr 3d": 71, "O 2p": 12, "Ga 4p": 2, "the rest": 16}}, "structure": {"cell": {"a": 5.962, "c": 15.888}, "sites": [["Na", "3a", 0, 0, 0], ["Na", "9e", 0.5, 0, 0], ["Ga", "3b", 0, 0, 0.5], ["Cr", "9d", 0.5, 0, 0.5], ["O", "6c", 0, 0, 0.2329], ["O", "18h", 0.1663, 0.8337, 0.5662]], "relaxed_in": "r²SCAN+U (U = 1 eV on Cr)", "starting_structure": "a calculated one from the Alexandria database"}, "ground_state": {"method": "r²SCAN+U", "program": "our DFT code", "energy_above_hull_meV_per_atom": 6, "magnetic_order": "antiferromagnetic", "kind_of_order_is_decided_in_this_method": false}, "notes_on_the_results": {"notes": ["The remaining notes are on the crystal's structure and ground state.", "The magnetic order is undecided, since the lowest states are too close to rank with confidence.", "In its magnetic order, a distortion shifts atoms by up to 0.01 Å, which is averaged out in the structure that is given."]}, "run_times": {"this_property": ["Our DFT code, r²SCAN+U single point with density of states (32 atoms, 60 k-points, 630-point k-mesh for the density of states, spin-polarised): 11 min on 16 vCPUs (Intel Xeon)."]}}